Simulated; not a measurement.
{"formula": "RbSbF6", "space_group": "R-3", "property": "lattice thermal conductivity", "of": {"temperature_K": 300}, "method": {"name": "the phonons' Boltzmann equation with three-phonon, four-phonon and isotope scattering, and wave-like tunnelling between branches, on forces from r²SCAN", "program": "The DFT code, phono3py 4.13 and FourPhonon 1.3, with our own scripts for the force constants", "known_error": "In our tests near 300 K, some in PBEsol, crystals that were too anharmonic for this method or had imaginary modes came out at 0.3 to 4 times the measured value."}, "notes": ["The crystal is taken as perfectly ordered, and any mixing of its elements on one kind of site, as in a solid solution, would usually lower the conductivity, and greatly if their masses differ widely.", "Wavevectors q are in the reciprocal axes of the conventional cell.", "The values leave out spin–orbit coupling.", "The remaining notes are on the crystal's structure and ground state.", "The gap of a halide in r²SCAN is typically 25 to 35% too narrow, by our tests."], "caution": "Some of these results are doubtful; see the notes after them.", "values": {"conductivity_W_per_m_K": null}, "structure": {"cell": {"a": 7.616, "c": 7.703}, "sites": [["Rb", "3a", 0, 0, 0], ["Sb", "3b", 0, 0, 0.5], ["F", "18f", 0.0585, 0.2236, 0.6454]], "relaxed_in": "r²SCAN", "starting_structure": "a calculated one from the Materials Project"}, "ground_state": {"method": "r²SCAN", "program": "dft", "energy_above_hull_meV_per_atom": 0, "magnetic_order": "none"}, "notes_on_the_results": {"notes": ["The conductivity isn't settled, since at 300 K the calculated widths of its phonons are on average 11.9% of their frequencies, and we trust this perturbation theory only up to 8%. Without four-phonon scattering, whose calculated rates are unsure once they are so high, the mean width would be 2.5%. The fitted force constants give no imaginary phonon.", "The solution itself came to 0.62 W/(m K), as a mean over directions. That and the figures below may be far off, and count as no values. In our tests, crystals that were too anharmonic mostly came out at 0.4 to 0.9 times their measured conductivities, but CuI at 4 times. The force constants were fitted to the forces in 170 randomly displaced supercells, with Born charges found by perturbation theory with r²SCAN.", "By direction, the solution came to 0.61 W/(m K) in the plane of a and b, and 0.65 along c.", "The heat capacity is 2.14 MJ/(m³ K). In displacements as large as classical thermal motion's, the cubic forces are 18% of the harmonic ones. The strongest bonds set that figure, which says little of a loosely held atom. Over all the modes, most of which carry little heat, the phonons' widths are on average 11.9% of their frequencies, and would be 2.5% without four-phonon scattering. Four-phonon collisions make 41% of the scattering of those that carry the heat.", "Half of the heat is carried by phonons below 38 cm⁻¹, and nine tenths below 280, in a spectrum that reaches 678 and whose widest gap runs from 314 to 557. Half is carried by free paths of over 3.1 nm, in modes that hold 2.4% of the heat capacity. Half is carried by phonons that are faster than 1.5 km/s, and half by those that live longer than 2.0 ps. These medians follow whichever modes still carry the heat, so more scattering can raise them.", "By frequency, in steps of 50 cm⁻¹ from zero, the shares of the heat are 71, 14, 0, 1, 0 and 10%, with 4% above 300. By branch, counted from the lowest at each wavevector, the first 6 carry 32, 21, 25, 3, 2 and 2%, and the other 18 together 16%.", "These are the 8 modes with the largest shares of the heat on this mesh of 1,701 wavevectors, each with its number of equivalent wavevectors, its frequency, speed and lifetime, and their joint share: branch 3 at q = (1/9, 0, 0), ×6, 17 cm⁻¹, 2.9 km/s, 6.8 ps, 2.6%; branch 2 at q = (1/9, 0, 0), ×6, 11 cm⁻¹, 1.9 km/s, 12 ps, 1.9%; branch 3 at q = (1/9, 0, 1/7), ×6, 21 cm⁻¹, 2.4 km/s, 6.8 ps, 1.8%; branch 1 at q = (1/9, 0, 0), ×6, 6 cm⁻¹, 1.1 km/s, 29 ps, 1.6%; branch 3 at q = (0, 1/9, 1/7), ×6, 21 cm⁻¹, 2.4 km/s, 5.7 ps, 1.4%; branch 1 at q = (0, 1/9, 1/7), ×6, 13 cm⁻¹, 1.7 km/s, 11 ps, 1.4%; branch 3 at q = (0, 0, 1/7), ×2, 18 cm⁻¹, 2.8 km/s, 6.0 ps, 0.9%; branch 1 at q = (1/9, 0, 1/7), ×6, 12 cm⁻¹, 1.7 km/s, 7.4 ps, 0.9%. The modes nearest Γ also stand for the longer waves that the mesh misses, so their shares, and those of the lowest frequencies, depend on the mesh. The four-phonon rates are sampled at random, so the lifetime and share of a mode that is scattered mostly that way can be far off.", "It would be 120% higher without four-phonon scattering, the same with one isotope of each element, and the same by relaxation times. The rise without four-phonon scattering is more than those collisions' share suggests, partly since it rests on modes with little other scattering, which are sampled coarsely. Tunnelling between modes gives 33% of it, or 0.21 W/(m K), which is left out of the shares of the heat above. Our own correction for the longest sound waves, which phono3py's mesh samples poorly, gives 5% of the conductivity. In grains of 100 nm, whose walls scatter every phonon, it is 0.60 W/(m K), or 97% as much. Of the heat in those grains, tunnelling aside, half is carried below 39 cm⁻¹ and nine tenths below 281, and the lowest three branches carry 77%. With the bulk crystal's tunnelling, the conductivity within such a grain is 0.59 W/(m K) along a, 0.59 along b and 0.63 along c. Tunnelling isn't calculated again for the mean values without four-phonon scattering, with one isotope of each element and in grains, but is held at 0.21 W/(m K).", "By the fitted force constants, the lowest optical mode at Γ is 77 cm⁻¹, moving the atoms mostly perpendicular to c, with 73% of its kinetic energy on Rb, 14% on F and 13% on Sb; and the lowest mode of the waves that double the cell, at q = (0, 1/2, 1), is 33 cm⁻¹, moving the atoms mostly along c, with 37% of its kinetic energy on Sb, 33% on F and 30% on Rb. Under 40 cm⁻¹ the fit can be off by tens of cm⁻¹, and can hide a weak instability.", "At 300 K its phonons are strongly damped. Heat then also shifts their frequencies, which is left out, and can change the value by a third or more.", "A separate calculation of its harmonic spectrum, by frozen waves, found no imaginary mode at its own wavevectors."]}, "run_times": {"this_property": ["Drawing of randomly displaced supercells: 2 s on 4 vCPUs (AMD EPYC).", "r²SCAN single point, 172 runs: from 6 s (32 atoms, 4 k-points) to 32 s (40 atoms, 9 k-points) on 4 vCPUs (AMD EPYC), summing to 40 min.", "r²SCAN single point, 2 runs (40 atoms, 12 k-points): 10 to 12 s each on 16 vCPUs (AMD EPYC).", "r²SCAN DFPT permittivity and Born charges with their ground state (8 atoms, 81 k-points, further k-points of its own for the field's response): 8 s on 16 vCPUs (AMD EPYC).", "phono3py and FourPhonon, phonon Boltzmann transport with three-phonon scattering and randomly sampled four-phonon processes, after a fit of force constants to given forces (8 atoms, 1,701 three-phonon q-points): 5.8 min on 16 vCPUs (AMD EPYC).", "Together these used 4.4 vCPU-hours."]}}